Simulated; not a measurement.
{"formula": "Mg2Mo3O8", "space_group": "P6_3mc", "property": "point defect", "of": {"defect": "Mo vacancy"}, "method": {"name": "HSE06 supercell at one k-point, with the atoms held where r²SCAN left them after a search in PBEsol, and corrected for its size", "program": "VASP 6.6.1, with our DFT code for the band gap and the permittivities, and pydefect 0.10.1 for the correction"}, "notes": ["Charges from +2 to −4 were calculated, in a supercell of 78 atoms whose images lie 10.0 Å apart. There, at one mean-value k-point, away from Γ, VASP relaxed 36 defect structures with PBEsol, and then, with r²SCAN, the best at each charge that the defect held. A relaxation stops, often at its first step in the second functional, once it is predicted to gain under 4 meV more in the first or 8 meV in the second, and that gain is counted. One that runs out of steps may have up to 50 meV left. The size correction (after Kumagai and Oba) uses a static permittivity of 7 to 21 by axis.", "At a charge of −2 or above, the vacancy's holes can bond the anions around it in many ways. So further starting structures brought those anions together, or moved one towards the empty site. The most promising new structures, if any, were also relaxed in r²SCAN, and count where it finds them clearly lower. A still lower one isn't ruled out.", "The remaining notes are on the crystal's structure and ground state.", "A real form can lie above another if it is made at high pressure or temperature. DFT can also misrank two forms, as r²SCAN puts rutile above anatase, and hcp Co above bcc."], "caution": "Some of these results are doubtful; see the notes after them.", "structure": {"cell": {"a": 5.752, "c": 10.338}, "sites": [["Mg", "2b", "1/3", "2/3", 0], ["Mg", "2b", "1/3", "2/3", 0.3947], ["Mo", "6c", 0.1826, 0.8174, 0.6799], ["O", "2a", 0, 0, 0.0836], ["O", "2b", "1/3", "2/3", 0.8172], ["O", "6c", 0.1688, 0.8312, 0.2729], ["O", "6c", 0.4836, 0.5164, 0.5492]], "relaxed_in": "r²SCAN", "starting_structure": "a calculated one from the Materials Project"}, "values": {"host_band_gap_eV": 1.9, "stable_charges": null, "transition_levels": [{"charges": "+1/0", "above_valence_band_eV": null, "below_conduction_band_eV": null}]}, "ground_state": {"method": "r²SCAN", "program": "our DFT code", "energy_above_hull_meV_per_atom": 59, "magnetic_order": "none"}, "notes_on_the_results": {"notes": ["VASP then ran HSE06 on two of the defect's structures and on the perfect cell, with the atoms held. Those are the states that were stable in r²SCAN or might become so, and the hybrid hasn't tested any other charge. The valence-band top is the perfect cell's highest level, moved by r²SCAN's step from its k-point to the true top, and the gap of 1.9 eV is HSE06's by our DFT code.", "The study in r²SCAN has these doubts. At a charge of +1, but for the move of the valence-band top to HSE06's, holes are bound hardly more deeply than in the perfect crystal, if at all, and may lie on the host. So that charge isn't counted. With the Fermi level at the conduction-band bottom, Mg on Mo's site and a distant vacancy of Mg together cost 1.1 eV less, so there this vacancy may turn into such a pair. Whether a charge more positive than 0 is stable isn't known, since that turns on an energy that this method can't give. The hybrid ran only on its structures, so a level beside a charge of +1 isn't settled here either.", "As the Fermi level rises through the gap, the defect's charge seems to go from +1 to 0. (+1/0) isn't settled, and came out 1.02 eV above the valence-band top and 0.88 eV below the conduction-band bottom. No negative state was found to be stable in the gap.", "Counting from the valence-band top, the study from r²SCAN's energies, in the same gap, has (+1/0) at 0.98 eV. Not all of that study's levels are settled.", "At a charge of 0, its 6 nearest O (at first 2.00 to 2.07 Å away) move by up to 0.3 Å outwards and 0.1 Å inwards. At a charge of +1, with one unpaired electron and 73% of the atoms' spin on two Mo, its 6 nearest O (at first 2.00 to 2.07 Å away) move by up to 0.2 Å outwards and 0.1 Å inwards.", "At a charge of +1, HSE06 leaves a force of 0.7 eV/Å, net of any in the perfect cell, on an atom, so that state might gain up to some tenths of an eV by relaxing.", "The remaining notes are on the crystal's structure and ground state.", "The crystal lies 59 meV per atom above another structure of this formula, one from our own calculations in space group P6_3mc too but with its atoms arranged differently.", "At its size, the gap in r²SCAN is typically 20 to 40% too narrow, by our tests, and can be under half the real one."], "on_the_method": {"known_error": "This sort of defect wasn't checked systematically, but donors' levels deeper than 0.1 eV were 0.3 eV from measured ones on average, and anion vacancies' 0.5 eV."}}, "run_times": {"this_property": ["Our DFT code, r²SCAN single point (26 atoms, 48 k-points): 7 s on 4 vCPUs (AMD EPYC).", "Our DFT code, HSE06 single point with band energies (26 atoms, 75 k-points, bands at 2 k-points): 2.0 min on 16 vCPUs (AMD EPYC).", "Our DFT code, r²SCAN single point with band energies (26 atoms, 75 k-points, bands at 4 k-points): 11 s on 4 vCPUs (AMD EPYC).", "Our DFT code, r²SCAN DFPT Γ-point phonons, permittivity and Born charges with their ground state (26 atoms, 108 k-points, further k-points of its own for the field's response): 1.9 min on 16 vCPUs (AMD EPYC).", "pydefect, finite-size charge corrections, 31 runs: 2 to 4 s each on 4 vCPUs (AMD EPYC), summing to 87 s.", "Its runs, timed or not, include those on the perfect crystal, and the semilocal search for the defect's structures."]}}